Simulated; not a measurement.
{"formula": "Y2MgFeC", "space_group": "P4/mmm", "property": "Bader charges", "method": {"name": "r²SCAN, with Bader's analysis of the density", "program": "our DFT code", "known_error": "In our tests on over 100 crystals, our DFT code's and VASP's mean charges of an element differed by 0.01 e in the median, and by about 0.3 e at most, in perchlorates, where our DFT code's match a calculation with all the electrons."}, "notes": ["A Bader charge is not an oxidation state: in a salt it's usually smaller, and in an alloy it also counts how the atoms share the space.", "Our own script averages the atoms' charges, and gives any maximum of the density on a bond between two like atoms of a non-metal or metalloid to those atoms.", "Electrons between the atoms, as in an electride, count as an atom's unless the density has a maximum there.", "The remaining notes are on the crystal's structure and ground state.", "r²SCAN puts the magnetic metals Cr, Fe and Co too low in energy beside many of their compounds, so one that has been made can seem unstable, most of all where that element is among its competing phases.", "r²SCAN can give a metal moments that are too large, or that the real one lacks, and can choose the wrong order."], "structure": {"cell": {"a": 5.069, "c": 3.791}, "sites": [["Y", "2e", 0, 0.5, 0.5], ["Mg", "1a", 0, 0, 0], ["Fe", "1c", 0.5, 0.5, 0], ["C", "1d", 0.5, 0.5, 0.5]], "relaxed_in": "r²SCAN", "starting_structure": "a calculated one from the Open Quantum Materials Database"}, "values": {"mean_charges_e": {"Y": 1.42, "Mg": -0.5, "Fe": -0.46, "C": -1.88}, "mean_basin_volumes_Å3": {"Y": 18.0, "Mg": 24.2, "Fe": 21.8, "C": 15.4}}, "ground_state": {"method": "r²SCAN", "program": "our DFT code", "energy_above_hull_meV_per_atom": 57, "magnetic_order": "antiferromagnetic"}, "run_times": {"this_property": ["Our DFT code, r²SCAN single point with Bader charges (10 atoms, 512 k-points, spin-polarised): 13 s on 16 vCPUs (AMD EPYC)."]}}